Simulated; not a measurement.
{"formula": "Y3Mg3CuAgAl", "space_group": "P-6", "property": "plasma frequency and Fermi velocity", "method": {"name": "r²SCAN", "program": "The DFT code and BoltzTraP2 26.3.1", "known_error": "In our tests on 28 metals, its plasma frequencies missed the measured ones by 13% in the median and were mostly too high, most of all in the magnets Fe and FeSn, at 1.7 and 2.6 times the measured."}, "notes": ["BoltzTraP2 interpolated the bands from 126 irreducible k-points. The sums over the Fermi surface are at 300 K, without spin–orbit coupling. The plasma frequency is Drude's, unscreened. All electrons are taken to have one mean free path λ, which isn't calculated. Correlations that make electrons heavier are left out."], "values": {"plasma_frequency_eV": 3.43, "rms_fermi_velocity_1e5_m_per_s": 3.83, "resistivity_times_mean_free_path_1e-16_ohm_m2": 17.1, "lowest_plasma_frequency_eV": 2.46, "highest_plasma_frequency_eV": 4.8, "resistivity_times_mean_free_path_along_best_axis_1e-16_ohm_m2": 9.17, "resistivity_times_mean_free_path_along_worst_axis_1e-16_ohm_m2": 30.0}, "structure": {"cell": {"a": 7.549, "c": 4.173}, "sites": [["Y", "3j", 0.002, 0.408, 0], ["Mg", "3k", 0.2394, 0.2373, 0.5], ["Cu", "1a", 0, 0, 0], ["Ag", "1d", "1/3", "2/3", 0.5], ["Al", "1f", "2/3", "1/3", 0.5]], "relaxed_in": "r²SCAN", "starting_structure": "a calculated one from the Open Quantum Materials Database"}, "ground_state": {"method": "r²SCAN", "program": "dft", "energy_above_hull_meV_per_atom": 18, "magnetic_order": "none"}, "notes_on_the_results": {"notes": ["The plasma frequency is 2.46 eV in the ab plane and 4.80 along c, with a root mean square of 3.43. On their own k-mesh, these sums have 0.70 states per eV and atom at the Fermi level.", "The resistivity times λ is 30.0 × 10⁻¹⁶ Ω m² in the ab plane and 9.17 along c, with a harmonic mean of 17.1."]}, "run_times": {"this_property": ["r²SCAN single point with band energies (9 atoms, 270 k-points, bands at 48 k-points): 17 s on 4 vCPUs (AMD EPYC).", "r²SCAN single point with band energies, 2 runs (9 atoms, 270 k-points): 12 s (bands at 126 k-points) and 17 s (bands at 320 k-points) on 16 vCPUs (AMD EPYC).", "BoltzTraP2, band interpolation and Boltzmann transport, 2 runs (9 atoms, 6 bands): 4 s (48 irreducible k-points) and 4 s (126 irreducible k-points) on 4 vCPUs (AMD EPYC).", "Together these used 9.4 vCPU-minutes."]}}